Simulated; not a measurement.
{"formula": "BaSrNF", "space_group": "R3m", "property": "refractive index and optical absorption", "method": {"name": "r²SCAN by independent particles, moved to HSE06's gap, without excitons, local fields, phonons or spin–orbit coupling", "program": "dft", "known_error": "In our tests on 54 crystals with direct gaps over 1.2 eV, it missed the refractive index measured below the gap by 3% on average, while Abbe numbers were about a quarter too high, and absorption near the edge was often only half the measured."}, "notes": ["The onsets share the error of HSE06's gap. In our tests on 150 semiconductors to which it gave 1 to 4 eV, HSE06 missed the measured gap by 0.3 eV on average, and was up to about 1 eV too narrow in ionic ones.", "Coordinates of k are in the reciprocal axes of the conventional cell.", "The remaining notes are on the crystal's structure and ground state.", "The gap in r²SCAN is typically 20 to 30% too narrow, by our tests."], "structure": {"cell": {"a": 3.795, "c": 19.904}, "sites": [["Ba", "3a", 0, 0, 0], ["Sr", "3a", 0, 0, 0.1864], ["N", "3a", 0, 0, 0.5921], ["F", "3a", 0, 0, 0.776]], "relaxed_in": "r²SCAN", "starting_structure": "a calculated one from the Alexandria database"}, "values": {"refractive_index_at_long_wavelengths": 2.19, "electronic_permittivity": 4.79, "refractive_index_at_589_nm": 2.34, "refractive_index_at_589_nm_by_polarisation": {"across c": 2.38, "along c": 2.25}, "birefringence_at_long_wavelengths": 0.091, "birefringence_at_589_nm": 0.131, "abbe_number": 9.2, "onset_of_direct_absorption_at_1_per_μm_eV": 3.07, "onset_above_band_gap_eV": 0.26, "onset_of_direct_absorption_at_10_per_μm_eV": 3.38, "direct_absorption_at_589_nm_per_μm": 0, "efficiency_of_an_ideal_solar_cell_0.5_μm_thick_by_direct_absorption_percent": 3.8}, "ground_state": {"method": "r²SCAN", "program": "dft", "energy_above_hull_meV_per_atom": 16, "magnetic_order": "none"}, "notes_on_the_results": {"notes": ["Every transition is moved up by 0.68 eV, which makes the least direct gap 2.98 eV, as in HSE06. The band gap in HSE06 is 2.81 eV, and without phonons nothing is absorbed between the two.", "The transition across r²SCAN's least direct gap, at the zone-boundary point k = (0, 0.5, 1), is weak: its Kane energy 2|p|²/m is 0.11 eV, as a mean over polarisations (0.17 across c and 0.00 along c). No transition at that point up to 3.0 eV higher has a mean Kane energy of 1 eV.", "Some polarisation reaches 1 per μm at 3.02 eV, and at 3.12 eV all of them do, a spread of 0.10 eV. By axis, it is first reached at 3.02 eV across c and 3.12 eV along c.", "Up to 10 eV, the mean ε₂, smoothed, has peaks of 7.5 at 4.5 eV, 3.3 at 6.3 eV, 3.9 at 7.0 eV and 3.4 at 8.9 eV.", "Sunlight (AM1.5G) offers 3.0 mA/cm² above the band gap of 2.81 eV, of which a film 500 nm thick on a mirror, with no reflection at its front, absorbs 1.6 by direct transitions. With only the radiative loss of a perfect absorber with that gap, a film's efficiency would be 3.8%."]}, "run_times": {"this_property": ["HSE06 single point with band energies (4 atoms, 108 k-points, bands at 4 k-points): 14 s on 16 vCPUs (AMD EPYC).", "r²SCAN single point with independent-particle optics, 2 runs (4 atoms, 242 k-points): 8 s (1 k-point for the optics, 18 empty bands) and 2.2 min (27 empty bands) on 4 vCPUs (AMD EPYC).", "Together these used 13 vCPU-minutes."]}}